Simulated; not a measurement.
{"formula": "SrTaO2N", "space_group": "Ima2", "property": "elastic stiffness", "method": {"name": "r²SCAN, from the stresses under small strains with the atoms relaxed, at 0 K", "program": "dft", "known_error": "In our tests of r²SCAN on semiconductors and insulators without moments, the bulk modulus was typically 6% from the measured one (167 crystals), and the shear modulus 4%, mostly too high (57)."}, "notes": ["The values leave out spin–orbit coupling.", "The remaining notes are on the crystal's structure and ground state.", "The gap in r²SCAN is typically 20 to 30% too narrow, by our tests.", "With spin–orbit coupling a gap in r²SCAN is usually too narrow, so it needn't be nearer the real one than the gap without."], "caution": "Some of these results are doubtful; see the notes after them.", "values": {"bulk_modulus_GPa": null, "shear_modulus_GPa": null, "young_modulus_GPa": null, "poisson_ratio": null, "elastically_stable": null, "elastic_constants_GPa": null, "density_g_per_cm3": 7.98}, "structure": {"cell": {"a": 5.714, "b": 5.743, "c": 7.978}, "sites": [["Sr", "4b", 0.25, 0.2473, 0], ["Ta", "4b", 0.25, 0.7335, 0.2466], ["O", "4a", 0, 0, 0.2096], ["O", "4b", 0.25, 0.6975, 0.9895], ["N", "4a", 0, 0, 0.7644]], "relaxed_in": "r²SCAN", "starting_structure": "a calculated one from the Alexandria database"}, "ground_state": {"method": "r²SCAN", "program": "dft", "energy_above_hull_meV_per_atom": 0, "magnetic_order": "none"}, "notes_on_the_results": {"notes": ["A strain of about 1% moves atoms by up to 0.16 Å, too far for the stresses to be taken as linear in it, so there are no reliable elastic constants. The crystal is very soft along that motion, or unstable. Atoms of the site O2, counting that element's sites in the structure's order, move furthest, one of them roughly along a, under the strain ε₃ = −1%, ε₆ = +1.5% (x along a and y in the plane of a and b).", "A linear fit to the stresses all the same gives, in GPa, C₁₁ = 364, C₁₂ = 102, C₁₃ = 86.3, C₂₂ = 339, C₂₃ = 107, C₃₃ = 329, C₄₄ = 114, C₅₅ = 83.0, C₆₆ = 38.2 (atoms relaxed under strains of about 1%, x along a and y in the plane of a and b). Hill's mean of those gives a bulk modulus of 180 GPa and a shear modulus of 87.5 GPa. These numbers may be far off, and don't count as results."]}, "run_times": {"this_property": ["r²SCAN relaxation in a fixed cell for the elastic constants, 6 runs (10 atoms, 5×5×5 k-mesh): from 11 s (9 steps) to 21 s (6 steps) on 16 vCPUs, summing to 87 s."]}}